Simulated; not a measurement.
{"formula": "Ti3Ni2Rh", "space_group": "P2/m", "property": "optical response and colour of a metal", "method": {"name": "r²SCAN", "program": "dft", "known_error": "In our tests on 21 metals, its reflectance near 633 nm missed the measured one by 4 percentage points in the median, but by 19 to 28 in copper, TiN and AuAl₂, and in an earlier test by 38 in VN."}, "notes": ["The spectrum is that of independent particles, without local fields or spin–orbit coupling. The free electrons' damping isn't calculated, but taken as 0.1 eV. The transitions between bands are smeared by 0.1 eV, and their lifetimes, which would smooth peaks and dips, are left out.", "A reflectance is a flat surface's at normal incidence, and the colour is that of its mirror reflection in daylight. They and ε are means over polarisations. The film is free-standing and has that mean ε, and the sunlight is AM1.5G. The sphere is far smaller than the wavelength, and a value for a range is a mean over photon energy. The dip is the lowest clear local minimum from 390 to 750 nm, and its place is only rough.", "The lowest plasmon is taken as the first energy at which ε₁ rises through zero with an ε₂ under 2, or under 5 if that zero is sharp. The strongest peak of energy loss can lie far higher. Over 8 eV ε₁ often grazes zero, so the plasmon can be many eV wide, and another zero could have counted. Its energy hasn't been tested against measurement."], "structure": {"cell": {"a": 4.505, "b": 2.892, "c": 6.734, "beta": 109.14}, "sites": [["Ti", "1a", 0, 0, 0], ["Ti", "2m", 0.2943, 0, 0.6516], ["Ni", "2n", 0.2368, 0.5, 0.3273], ["Rh", "1e", 0.5, 0.5, 0]], "relaxed_in": "r²SCAN", "starting_structure": "a calculated one from the Alexandria database"}, "values": {"unscreened_plasma_energy_of_free_electrons_eV": 3.66, "least_unscreened_plasma_energy_over_polarisations_eV": 3.12, "polarisation_of_plasmon_and_onset": "in the direction in which the crystal conducts best", "lowest_plasmon_eV": 14.12, "interband_onset_eV": null, "reflectance_percent": {"450 nm": 50, "550 nm": 46, "633 nm": 51, "650 nm": 52}, "permittivity_at_633_nm": {"ε1": 1.5, "ε2": 18}, "dip_in_reflectance": {"wavelength_nm": 530, "reflectance_percent": 45}, "interband_ε2": {"0.5 eV": 80, "0.75 eV": 53, "1 eV": 37, "1.25 eV": 31, "1.5 eV": 24, "2 eV": 17, "3 eV": 22, "5 eV": 12}, "colour_CIELAB": {"L*": 74, "a*": 5, "b*": -3, "C*": 6}, "sunlight_absorbed_by_an_opaque_piece_percent": 43, "daylight_through_a_10_nm_film_percent": 27, "width_of_hyperbolic_range_eV": 0.0, "absorption_of_a_small_sphere_in_water_um2_per_um3": {"400 to 700 nm": 11, "700 to 1350 nm": 5.4}, "mean_interband_ε2_from_800_to_2500_nm": 42}, "ground_state": {"method": "r²SCAN", "program": "dft", "energy_above_hull_meV_per_atom": 44, "magnetic_order": "none"}, "notes_on_the_results": {"notes": ["The free electrons' plasma energy is 3.66 eV (4.0 along b, 3.8 at 32° from a and 3.1 at 13° from c). The plasmon is given for light polarised in the direction in which the crystal conducts best. That polarisation's ε₁ first rises through zero at 1.68 eV, but with an ε₂ of 21 that is too damped to count as a plasmon. The lowest zero that is sharp, or has little loss, is the plasmon at 14.12 eV.", "Up to 8 eV, the mean ε₂ of the transitions between bands has a local peak of 23 at 3.2 eV. For light polarised in the direction in which the crystal conducts best, the ε₂ of the transitions between bands is already over 1 at 0.3 eV, the lowest energy that is looked at, so no onset is given. A clear window, in which it stays under 1 just above the plasmon, is looked for only where the plasmon lies under 5 eV.", "At 633 nm, by axis, ε is −1.2 + 18i at 10° from c, 0.90 + 19i along b and 4.7 + 16i at 29° from a. Depending on the polarisation, the reflectance runs from 46 to 53%, a contrast of 7 points.", "The absorption of a small sphere of it in water has no strong, clear peak between 0.5 and 5 eV, but rises to 38 μm² per μm³ by 5 eV. The sphere's plasmon needs ε₁ near −3.5 and a small ε₂.", "From 0.61 eV to 1.38 eV, ε₁ is negative for one polarisation and positive for another, and that is the widest of several such stretches. But to count as hyperbolic it has to be larger in size than ε₂ in both, and no such range is 0.05 eV wide. Within that stretch it comes nearest at 1.08 eV, where ε is −16 + 30i at 48° from a and 12 + 40i at 28° from c."]}, "run_times": {"this_property": ["r²SCAN single point with independent-particle optics (6 atoms, 700 k-points, 350-point k-mesh for the optics, 104 bands, k·p interpolation between the k-points): 94 s on 4 vCPUs (AMD EPYC)."]}}